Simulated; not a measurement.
{"formula": "CaAg5Zn2", "space_group": "Immm", "property": "orbital make-up of the electronic states", "method": {"name": "r²SCAN, with Löwdin's projections of the states", "program": "our DFT code", "known_error": "In our tests on 61 crystals, our DFT code and VASP agreed within 0.05 eV on a centre and 1 point on a share nine times in ten, but another choice of orbitals often changes a share by 10 to 60% of itself, and typically moves a centre by 0.1 eV, or by 0.3 for an early metal's d and 0.7 for a metal's p."}, "notes": ["Our DFT code projects the states on free atoms' orbitals, made orthogonal by Löwdin's method, and our own script averages over energy, so counts and shares are approximate.", "A shell's centre is the mean energy of the middle 80% of its filled states, over all its element's atoms, and its marks are the means around their 10% and 90% points. Its count includes its share of the bonds, so a formally empty shell has one too.", "In our tests against measurement (in arXiv:1505.05245 and arXiv:2007.11150), r²SCAN put the d states of Zn and Cd 1.6 to 3.2 eV too high.", "Energies are from the Fermi level, and states are counted down to −12 eV, or −17 for Zn 3d. A shell may have gaps between its marks, so its centre is a mean and needn't be a level. Weight in a distant band can pull a mark far out, and the centre too.", "Densities of states are of both spins, and are converged to about 5%, except beside narrow peaks and in dips. Those at the Fermi level are averaged over about 0.1 eV, so beside a steep edge they take in its tail.", "The empty d shell of Ca is projected on for the shares, and not for the counts.", "The d shell of Ca is wide enough to take in part of the neighbours' states, so its weight at the Fermi level can be too high."], "caution": "Some of these results are doubtful; see the notes after them.", "values": {"filled_shells": {"Ag 4d": {"electrons_per_atom": 9.9, "centre_eV": -4.98, "lower_mark_eV": -6.2, "upper_mark_eV": -3.9}, "Zn 3d": {"electrons_per_atom": 10.0, "centre_eV": -7.68, "lower_mark_eV": -7.8, "upper_mark_eV": -6.9}}, "states_at_the_fermi_level_per_eV_per_atom": 0.33, "mean_states_per_eV_per_atom_in_ranges_from_the_fermi_level": {"−1.5 to 0 eV": 0.31, "−0.3 to 0 eV": 0.33, "0 to 0.3 eV": 0.39, "0 to 1.5 eV": 0.37}, "shares_at_the_fermi_level_percent": {"Ca 3d": 22, "Ag 4d": 7, "the rest": 70}, "states_at_the_fermi_level_per_eV_per_atom_of_its_element": {"Ca 3d": 0.59, "Ag 4d": 0.038, "Zn 3d": 0.005}}, "structure": {"cell": {"a": 3.963, "b": 7.702, "c": 10.086}, "sites": [["Ca", "2a", 0, 0, 0], ["Ag", "2d", 0.5, 0, 0.5], ["Ag", "8l", 0, 0.1919, 0.3546], ["Zn", "4j", 0.5, 0, 0.2406]], "relaxed_in": "r²SCAN", "starting_structure": "a calculated one from the Alexandria database"}, "ground_state": {"method": "r²SCAN", "program": "our DFT code", "energy_above_hull_meV_per_atom": 76, "magnetic_order": "none"}, "notes_on_the_results": {"notes": ["Within 1.5 eV of the Fermi level the density of states, per eV and atom and averaged over about 0.1 eV, is highest (0.41) at +0.25 eV. Within 1.5 eV of the Fermi level it is lowest (0.21) at the lower end of that range.", "The rest of the states lies in shells that aren't named, such as most elements' outer s, or in no orbital, as between the atoms. At the Fermi level it is so large that the named shells are a poor description. Most metals' empty p shells aren't projected on, so their neighbours' counts and shares take in part of that weight."]}, "run_times": {"this_property": ["Our DFT code, r²SCAN single point with density of states, 2 runs (8 atoms, 10×10×10 k-mesh, 19×19×19 k-mesh for the density of states): 53 to 76 s each on 16 vCPUs.", "Of these, the runs added for the analysis of the shells (methods run: r²SCAN) used 20 vCPU-minutes.", "Of these, the runs added for the analysis of the Fermi level (methods run: r²SCAN) used 14 vCPU-minutes.", "A calculation may also rest on runs that weren't added for it."]}}